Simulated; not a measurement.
{"material": "PdSi on GaN(0001)", "family": "contacts to nitride semiconductors", "design": {"semiconductor": "GaN", "face": "(0001)", "contact": "PdSi"}, "name": "PdSi on GaN(0001)", "semiconductor": "GaN", "semiconductor_face": "(0001)", "contact": "PdSi", "contact_structure": "MnP type", "contact_space_group": "Pnma", "spin": "none, so any magnetic order is left out", "terminating_element": null, "segregated_element": null, "method": "Periodic cells of alternating semiconductor and contact, each with two interfaces and its own orientation of the contact, which takes the strain. The learned potential PET-MAD chose each cell's endings and arrangement. Our DFT code then relaxed all but the semiconductor's middle in r²SCAN (PAW, 480 eV). A barrier joins r²SCAN's Fermi level to the bulk's HSE06 band edges through the electrostatic potential in that middle, with spin–orbit coupling in the valence edge. It is the named face's, and the interface energy is the mean of that face's and the opposite one's. The interface energy is against the bulk semiconductor and the strained contact, whose strain energy is the learned potential's, at the chemical potentials given, which are in the middle of any range that is left free, and against the pure element for any added atoms. That with no reservoir has each cell at the potentials that favour it least, of those that the two crystals allow. A relaxation has settled once its forces are under 0.12 eV/Å and the next step promises under 0.03 eV, or once they are under 0.35 eV/Å and two steps have gained under 0.03 eV.", "check_against_measurements": {"summary": "This method failed its comparison with measurements on such contacts. Against published electron barriers of 13 contacts on GaN and AlN, it was 1.16 eV off (root mean square), though studies of n-type and p-type layers differ by more than that among themselves. Within one study, the difference between two contacts was 1.00 eV off, which is worse than the 0.42 eV of predicting none. AlGaN₂, BN, most compounds and interface energies are unchecked. That comparison came before the search was made to favour stoichiometric faces, and a rerun of most of its cases was still worse than predicting none. The calculated gaps of GaN and AlN are 3.15 and 5.61 eV, against a measured 3.43 (Liu et al., MRS Proceedings) and 6.02 (Physical Review B 82, 075208, 2010). So these values are this method's, and aren't known to be a real contact's.", "properties": {}}, "notes": ["with one cell, the barrier is that of the arrangement found, and another search could give a different one", "on this polar face the barrier is rough, as the potential's slope in the semiconductor's middle is followed in a straight line to the face", "every interface is clean and at 0 K; the search lets the outer 3 to 4 Å of each crystal mix, which for a reactive metal can take up most or all of the contact, as that may be only 11 Å thick", "the search is short and can miss the lowest arrangement, and the barriers have no image lowering or band bending", "the k-mesh is shifted to leave out the zone's centre, so states at a band's very edge aren't sampled; a negative barrier means that the Fermi level lies in the band, and its size is rough", "VASP supplied the band edges' small steps from the k-mesh to the true extrema, and the spin–orbit shift", "in choosing the cells, any more or less N than a stoichiometric face has was priced at whichever end of the semiconductor's range of chemical potentials favours it least", "the search could add or remove outer atoms, so the element that meets the contact needn't be the one that usually ends this face"], "electron_barrier_eV": 1.02, "hole_barrier_eV": 2.14, "hse06_band_gap_eV": 3.15, "interface_energy_J_per_m2": 1.06, "interface_energy_with_no_reservoir_J_per_m2": 1.29, "values_are": "means over the cells", "cells_without_a_result": 0, "barrier_standard_error_eV": 0.27, "barrier_standard_error_is": "from the 0.27 eV by which such a contact's cells usually scatter", "chemical_potentials_against_the_elements_eV": {"Ga": -0.65, "N": -0.65, "Pd": -0.51, "Si": -0.51}, "cells": [{"contact_face": "(010)", "contact_strains_percent": [4.0, -1.1], "area_angstrom2": 35.2, "formula": "Ga36N36Pd18Si16", "electron_barrier_eV": 1.02, "hole_barrier_eV": 2.14, "interface_energy_J_per_m2": 1.06, "rough_electron_barrier_at_the_opposite_face_eV": 1.06, "k_mesh": [6, 4, 1], "largest_force_eV_per_angstrom": 0.106, "relaxation_settled": true, "thickest_mixed_layer_angstrom": 0.0, "contact_atoms": 34, "contact_atoms_over_3.6_angstrom_from_the_semiconductors": 24, "structure_from_the_learned_potential": {"lattice_angstrom": [[0.0, 5.523, 0.0], [-6.377, 0.0, 0.0], [-0.052, 1.481, 37.733]], "species": ["Si", "Si", "Pd", "Pd", "Pd", "Pd", "Si", "Si", "N", "N", "N", "N", "Ga", "Ga", "Ga", "Ga", "N", "N", "N", "N", "Ga", "Ga", "Ga", "Ga", "N", "N", "N", "N", "Ga", "Ga", "Ga", "Ga", "N", "N", "N", "N", "Ga", "Ga", "Ga", "Ga", "N", "N", "N", "N", "Ga", "Ga", "Ga", "Ga", "N", "N", "N", "N", "Ga", "Ga", "Ga", "Ga", "N", "N", "N", "N", "Ga", "Ga", "Ga", "Ga", "N", "N", "N", "N", "Ga", "Ga", "Ga", "Ga", "N", "N", "N", "N", "Ga", "Ga", "Ga", "Ga", "Pd", "Pd", "Si", "Si", "Pd", "Pd", "Pd", "Pd", "Si", "Si", "Pd", "Si", "Si", "Pd", "Si", "Pd", "Si", "Pd", "Pd", "Si", "Si", "Pd", "Si", "Pd", "Si", "Pd"], "cartesian_positions_angstrom": [[-5.94, 4.382, -14.126], [-2.018, 1.621, -14.13], [-4.324, 0.744, -14.124], [-3.634, 3.506, -14.122], [-1.173, 3.337, -12.722], [-0.412, 0.577, -12.724], [-5.213, 2.474, -12.504], [-2.745, 5.234, -12.502], [-4.803, 2.731, -10.793], [-3.159, 5.493, -10.793], [-6.372, 0.03, -10.598], [-1.589, 2.791, -10.596], [-3.166, 1.851, -10.123], [-4.795, 4.612, -10.123], [-1.54, 4.594, -9.979], [-0.043, 1.832, -9.978], [-3.2, 1.83, -8.154], [-4.765, 4.591, -8.154], [-1.597, 4.614, -8.051], [-6.368, 1.853, -8.051], [-6.356, 5.519, -7.453], [-1.609, 2.758, -7.453], [-3.198, 0.007, -7.459], [-4.768, 2.768, -7.458], [-3.192, 0.005, -5.514], [-4.776, 2.766, -5.514], [0.008, -0.005, -5.508], [-1.599, 2.757, -5.508], [-4.778, 4.603, -4.859], [0.003, 1.841, -4.87], [-1.594, 4.602, -4.87], [-3.189, 1.842, -4.86], [-4.783, 4.602, -2.917], [0.0, 1.841, -2.917], [-1.594, 4.602, -2.917], [-3.188, 1.841, -2.917], [-3.188, 0.0, -2.277], [-4.783, 2.761, -2.277], [0.0, 0.0, -2.277], [-1.594, 2.761, -2.277], [-3.188, 0.0, -0.32], [-4.783, 2.761, -0.32], [0.0, 0.0, -0.32], [-1.594, 2.761, -0.32], [-4.783, 4.602, 0.32], [0.0, 1.841, 0.32], [-1.594, 4.602, 0.32], [-3.188, 1.841, 0.32], [-4.783, 4.602, 2.277], [0.0, 1.841, 2.277], [-1.594, 4.602, 2.277], [-3.188, 1.841, 2.277], [-3.188, 0.0, 2.917], [-4.783, 2.761, 2.917], [0.0, 0.0, 2.917], [-1.594, 2.761, 2.917], [-3.192, -0.0, 4.874], [-4.782, 2.761, 4.874], [0.001, -0.0, 4.878], [-1.598, 2.761, 4.878], [-4.781, 4.598, 5.507], [0.001, 1.845, 5.5], [-1.598, 4.607, 5.5], [-3.193, 1.837, 5.507], [-1.6, 4.614, 7.461], [0.0, 1.852, 7.461], [-4.781, 4.59, 7.474], [-3.198, 1.829, 7.474], [-1.604, 2.77, 8.063], [-6.373, 0.01, 8.067], [-3.196, 5.513, 8.109], [-4.783, 2.753, 8.113], [-1.623, 2.791, 10.008], [-6.358, 0.032, 10.015], [-3.207, 5.488, 10.106], [-4.774, 2.729, 10.112], [-1.553, 4.622, 10.704], [-0.055, 1.863, 10.709], [-3.163, 1.816, 10.732], [-4.818, 4.58, 10.742], [-0.017, 3.847, 12.798], [-1.661, 1.093, 12.804], [-2.158, 3.303, 13.474], [-5.902, 0.536, 13.492], [-3.754, 5.02, 13.659], [-4.309, 2.261, 13.686], [-1.252, 4.889, 15.261], [-0.429, 2.127, 15.265], [-5.23, 3.983, 15.256], [-2.826, 1.215, 15.257], [-3.65, 4.962, 16.912], [-2.024, 3.127, 16.89], [-6.034, 0.367, 16.891], [-4.406, 2.201, 16.908], [-5.217, 3.987, 18.586], [-0.461, 2.153, 18.563], [-2.843, 1.229, 18.589], [-1.219, 4.917, 18.565], [-3.632, 4.959, 20.242], [-2.004, 3.128, 20.271], [-6.054, 0.37, 20.272], [-4.427, 2.199, 20.249], [-5.21, 3.996, 21.896], [-0.449, 2.147, 21.957], [-2.852, 1.233, 21.898], [-1.235, 4.909, 21.956]]}, "structure_relaxed_in_r2scan": {"lattice_angstrom": [[0.0, 5.523, 0.0], [-6.377, 0.0, 0.0], [-0.044, 1.49, 37.776]], "species": ["Si", "Si", "Pd", "Pd", "Pd", "Pd", "Si", "Si", "N", "N", "N", "N", "Ga", "Ga", "Ga", "Ga", "N", "N", "N", "N", "Ga", "Ga", "Ga", "Ga", "N", "N", "N", "N", "Ga", "Ga", "Ga", "Ga", "N", "N", "N", "N", "Ga", "Ga", "Ga", "Ga", "N", "N", "N", "N", "Ga", "Ga", "Ga", "Ga", "N", "N", "N", "N", "Ga", "Ga", "Ga", "Ga", "N", "N", "N", "N", "Ga", "Ga", "Ga", "Ga", "N", "N", "N", "N", "Ga", "Ga", "Ga", "Ga", "N", "N", "N", "N", "Ga", "Ga", "Ga", "Ga", "Pd", "Pd", "Si", "Si", "Pd", "Pd", "Pd", "Pd", "Si", "Si", "Pd", "Si", "Si", "Pd", "Si", "Pd", "Si", "Pd", "Pd", "Si", "Si", "Pd", "Si", "Pd", "Si", "Pd"], "cartesian_positions_angstrom": [[-5.964, 4.428, -14.174], [-2.005, 1.667, -14.174], [-4.305, 0.764, -14.112], [-3.664, 3.526, -14.111], [-1.136, 3.352, -12.726], [-0.456, 0.591, -12.727], [-5.227, 2.477, -12.502], [-2.742, 5.238, -12.502], [-4.808, 2.728, -10.792], [-3.161, 5.489, -10.792], [-6.384, 0.03, -10.59], [-1.586, 2.791, -10.59], [-3.165, 1.853, -10.128], [-4.804, 4.614, -10.128], [-1.547, 4.593, -9.975], [-0.045, 1.832, -9.975], [-3.202, 1.828, -8.151], [-4.768, 4.589, -8.151], [-1.601, 4.613, -8.043], [-6.369, 1.852, -8.043], [-6.358, 5.516, -7.456], [-1.612, 2.755, -7.456], [-3.202, 0.004, -7.46], [-4.768, 2.766, -7.46], [-3.194, 0.005, -5.51], [-4.776, 2.766, -5.51], [0.008, -0.004, -5.506], [-1.601, 2.758, -5.506], [-4.78, 4.603, -4.862], [0.001, 1.842, -4.874], [-1.595, 4.604, -4.874], [-3.19, 1.842, -4.862], [-4.783, 4.602, -2.917], [0.0, 1.841, -2.917], [-1.594, 4.602, -2.917], [-3.188, 1.841, -2.917], [-3.188, 0.0, -2.277], [-4.783, 2.761, -2.277], [0.0, 0.0, -2.277], [-1.594, 2.761, -2.277], [-3.188, 0.0, -0.32], [-4.783, 2.761, -0.32], [0.0, 0.0, -0.32], [-1.594, 2.761, -0.32], [-4.783, 4.602, 0.32], [0.0, 1.841, 0.32], [-1.594, 4.602, 0.32], [-3.188, 1.841, 0.32], [-4.783, 4.602, 2.277], [0.0, 1.841, 2.277], [-1.594, 4.602, 2.277], [-3.188, 1.841, 2.277], [-3.188, 0.0, 2.917], [-4.783, 2.761, 2.917], [0.0, 0.0, 2.917], [-1.594, 2.761, 2.917], [-3.193, -0.004, 4.871], [-4.783, 2.757, 4.871], [0.001, -0.003, 4.876], [-1.599, 2.758, 4.876], [-4.782, 4.594, 5.509], [0.0, 1.842, 5.502], [-1.599, 4.603, 5.502], [-3.194, 1.833, 5.509], [-1.6, 4.604, 7.457], [-0.002, 1.842, 7.457], [-4.781, 4.58, 7.469], [-3.2, 1.819, 7.469], [-1.607, 2.759, 8.071], [-6.373, -0.002, 8.075], [-3.196, 5.502, 8.116], [-4.785, 2.741, 8.118], [-1.627, 2.779, 10.011], [-6.357, 0.019, 10.016], [-3.206, 5.475, 10.098], [-4.78, 2.716, 10.102], [-1.552, 4.609, 10.718], [-0.059, 1.85, 10.722], [-3.171, 1.802, 10.751], [-4.814, 4.564, 10.761], [-0.029, 3.864, 12.777], [-1.628, 1.106, 12.779], [-2.135, 3.299, 13.548], [-5.904, 0.534, 13.567], [-3.767, 5.008, 13.573], [-4.276, 2.249, 13.584], [-1.206, 4.94, 15.264], [-0.469, 2.18, 15.264], [-5.182, 3.96, 15.255], [-2.866, 1.195, 15.257], [-3.648, 4.991, 16.936], [-2.014, 3.178, 16.909], [-6.04, 0.418, 16.91], [-4.406, 2.23, 16.933], [-5.205, 3.965, 18.58], [-0.499, 2.163, 18.622], [-2.852, 1.207, 18.581], [-1.18, 4.924, 18.622], [-3.667, 4.984, 20.231], [-1.998, 3.184, 20.316], [-6.059, 0.424, 20.316], [-4.39, 2.223, 20.237], [-5.188, 3.998, 21.919], [-0.438, 2.166, 21.959], [-2.867, 1.235, 21.92], [-1.241, 4.928, 21.956]]}}], "notes_on_the_results": {"notes": ["the search could add or remove atoms at the chemical potentials given, as if from a reservoir, and the interface energy includes what that gained; had the two crystals been their only source, with pure elements left over, the same cells would give 1.29 J/m², or less if those elements reacted in turn"]}, "run_times": ["structure search with the learned potential PET-MAD (106 atoms): 305 s on 16 vCPUs (Intel Xeon).", "r²SCAN relaxation in our DFT code (106 atoms): 88 s on 16 vCPUs (AMD EPYC).", "r²SCAN single point in our DFT code (106 atoms): 340 s on 16 vCPUs (AMD EPYC)."]}